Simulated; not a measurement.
{"material": "amorphous Si₄₂S₅₈", "family": "infrared chalcogenide glasses", "design": {"base": "S", "second": "Si", "second_percent": 42, "third": null, "third_percent": 0, "fourth": null, "fourth_percent": 0}, "nominal_atomic_percent": {"S": 58.0, "Si": 42.0}, "method": "One cell of this glass, which learned potentials quenched from the melt and DFT then relaxed. One cell's values scatter about the glass's. The melts were cooled under a load, which was chosen to bring six trial glasses near their measured densities. So fast a quench leaves more disorder than a real glass has, and the composition may really crystallise or unmix. VASP then calculated the cells in r²SCAN+rVV10 at one k-point, without spin. A cell counts as relaxed if no force is over 0.15 eV/Å. A learned potential proposes how the ions follow a strain or a field, and directions in which it slides are pinned. That can leave one cell's modulus a fifth too high. The moduli are Voigt's averages, an upper bound. Neighbours are counted within 0.4 Å of the sum of their covalent radii but not across four-membered rings, and their means are over the atoms. The mean bond length averages each kind of bond's median. The formation energy is from the elements' crystals and molecules, whose runs had their own cutoff and k-meshes, with no correction. The electrons' responses are plain r²SCAN's. The spectrum is of independent electrons on a finer mesh, with the empty bands raised by HSE06's shift. Tauc's line is fitted where α is 100,000 to 400,000 per cm. The index is at 1550 nm, from that spectrum alone. The index leaves out the defects' absorption, below the Tauc gap or under 0.25 eV in r²SCAN. A nearly gapless cell's index can be a fifth from the others'.", "check_against_measurements": {"summary": "Against measurements on chalcogenide films and glasses, this method's mean error, and its root-mean-square error in a change, were: density 3% low and 4% (32 cases, and 1 with no value); Young's modulus 14% low and 20% (32 cases); index 7% high and 11% (18 cases); dielectric constant κ 4% high and 24% (8 cases, and 2 with no value); Tauc gap 22% low and 29% (27 cases). Over amorphous materials of all sorts, they were 1% high and 2% for 50 bond lengths, and 1% high and 13% for 53 coordination numbers. Between like materials the Tauc gap did no better than predicting no change. There were too few cases to judge dielectric constant κ. No formation energy or thermal conductivity was compared.", "properties": {"density": {"bar": "met", "least_change_taken_as_resolved": "10%"}, "Young's modulus": {"bar": "missed, with an error in a change of 20%, against a bar of 13% and 44% for predicting no change", "least_change_taken_as_resolved": "22%"}, "refractive index": {"bar": "missed, with an error in a change of 11%, against a bar of 3.5% and 22% for predicting no change", "least_change_taken_as_resolved": "13%"}, "mean bond length": {"bar": "missed, with an error in a change of 2.7% among films, against a bar of 2% and 22% for predicting no change", "least_change_taken_as_resolved": "4%"}, "mean coordination number": {"bar": "missed, with an error in a change of 13% (15% among films), against a bar of 10% and 69% for predicting no change", "least_change_taken_as_resolved": "17%"}}, "failed": {"Tauc gap, between like materials": "an error in a change of 29%, against a bar of 9% and 24% for predicting no change"}}, "atoms_in_the_cell": {"S": 58, "Si": 42}, "density_g_per_cm3": 1.881, "youngs_modulus_gpa": 20.175, "mean_coordination": 2.84, "mean_bond_length_angstrom": 2.177, "formation_energy_ev_per_atom": -0.516, "static_dielectric_constant": 5.824, "refractive_index": 2.035, "tauc_gap_ev": 2.811, "bulk_modulus_gpa": 14.451, "shear_modulus_gpa": 7.96, "electronic_dielectric_constant": 4.16, "hse06_gap_between_levels_at_gamma_ev": 1.639, "failures": [], "structure_from_the_learned_potential": {"cubic_cell_side_angstrom": 13.79, "positions_angstrom": {"S": [[4.724, 0.545, 0.322], [13.694, 1.499, 3.742], [1.205, 11.237, 5.384], [0.791, 9.071, 13.744], [3.623, 12.407, 2.841], [7.072, 13.478, 2.416], [5.638, 1.708, 7.227], [2.638, 2.852, 1.811], [7.403, 9.365, 6.437], [1.107, 0.839, 10.236], [4.504, 1.647, 10.628], [10.581, 9.578, 11.883], [2.156, 8.18, 6.94], [1.523, 11.789, 11.669], [6.355, 4.023, 12.906], [2.992, 8.473, 11.394], [7.679, 8.587, 9.937], [8.962, 2.475, 10.557], [10.252, 12.626, 10.214], [0.461, 5.176, 6.745], [2.299, 0.247, 6.844], [6.456, 10.312, 3.359], [4.072, 5.68, 3.603], [10.249, 9.216, 4.326], [12.404, 7.718, 7.496], [2.576, 6.025, 0.329], [10.146, 10.199, 7.893], [12.468, 11.695, 3.179], [7.097, 13.38, 11.857], [6.263, 4.345, 9.042], [9.245, 1.991, 4.011], [2.835, 3.501, 8.511], [0.166, 8.048, 4.356], [4.691, 11.562, 6.066], [0.213, 6.154, 10.211], [3.423, 9.05, 3.772], [9.388, 12.225, 5.144], [1.846, 3.594, 11.903], [10.881, 1.158, 1.1], [13.763, 9.465, 10.081], [2.868, 11.123, 8.709], [9.025, 2.614, 7.322], [0.085, 0.587, 13.721], [7.117, 4.603, 5.636], [7.147, 11.848, 8.836], [6.044, 7.611, 13.149], [7.815, 5.586, 1.973], [10.413, 4.961, 4.7], [9.073, 8.442, 0.983], [11.875, 6.843, 0.241], [2.837, 3.043, 5.058], [11.35, 4.557, 8.617], [0.126, 4.729, 3.189], [9.398, 6.286, 11.945], [9.68, 11.605, 1.612], [5.871, 2.691, 3.218], [13.159, 1.907, 7.438], [13.334, 12.394, 8.486]], "Si": [[2.667, 8.061, 13.464], [5.302, 12.67, 1.535], [10.64, 5.193, 13.323], [10.44, 11.249, 3.558], [0.007, 4.137, 10.905], [0.952, 11.312, 9.647], [5.957, 10.399, 1.237], [8.976, 3.573, 5.421], [4.816, 2.787, 8.857], [1.26, 9.675, 11.761], [2.685, 11.925, 6.75], [4.303, 6.296, 1.605], [9.31, 10.228, 5.927], [12.981, 5.86, 8.35], [2.545, 2.41, 10.312], [7.75, 2.618, 0.092], [4.587, 8.511, 0.882], [9.237, 4.169, 1.151], [11.959, 13.352, 0.064], [6.262, 5.586, 0.545], [8.063, 9.977, 8.36], [11.065, 2.107, 10.931], [12.649, 2.262, 0.448], [10.435, 3.51, 3.089], [0.66, 0.407, 8.201], [10.266, 7.869, 13.11], [4.499, 10.881, 4.048], [6.289, 1.448, 1.509], [7.026, 3.331, 7.334], [12.063, 3.618, 12.42], [10.667, 0.055, 11.936], [0.332, 7.241, 6.324], [1.779, 9.205, 5.122], [12.685, 3.058, 2.63], [1.36, 3.021, 3.544], [3.961, 3.55, 3.311], [7.509, 9.246, 13.622], [8.247, 12.059, 10.649], [8.461, 9.862, 11.506], [12.557, 2.88, 9.284], [11.827, 11.206, 1.09], [8.581, 1.125, 12.207]]}}, "structure_relaxed_by_dft": {"cubic_cell_side_angstrom": 13.896, "positions_angstrom": {"S": [[4.805, 0.554, 0.352], [13.83, 1.507, 3.721], [1.15, 11.29, 5.41], [0.895, 9.082, 13.755], [3.525, 12.346, 2.68], [6.95, 13.582, 2.635], [5.679, 1.657, 7.305], [2.658, 2.875, 1.781], [7.417, 9.565, 6.538], [1.163, 0.814, 10.304], [4.536, 1.661, 10.718], [10.667, 9.628, 11.968], [2.062, 8.254, 7.046], [1.645, 11.806, 11.678], [6.433, 3.995, 13.134], [3.099, 8.468, 11.426], [7.793, 8.733, 10.031], [9.055, 2.565, 10.722], [10.355, 12.796, 10.367], [0.406, 5.205, 6.782], [2.208, 0.253, 6.824], [6.411, 10.361, 3.356], [4.06, 5.733, 3.557], [10.224, 9.438, 4.334], [12.433, 7.709, 7.604], [2.741, 6.038, 0.244], [10.216, 10.354, 7.904], [12.418, 11.978, 3.256], [7.217, 13.52, 12.016], [6.333, 4.297, 9.097], [9.284, 1.971, 4.001], [2.884, 3.485, 8.567], [0.101, 8.099, 4.448], [4.654, 11.791, 5.951], [0.229, 6.143, 10.251], [3.406, 9.059, 3.901], [9.335, 12.422, 5.19], [1.854, 3.587, 11.961], [10.924, 1.205, 1.129], [0.077, 9.493, 10.097], [2.906, 11.242, 8.656], [9.084, 2.529, 7.36], [0.027, 0.601, 13.828], [7.174, 4.536, 5.696], [7.261, 12.001, 8.978], [6.202, 7.659, 13.23], [7.993, 5.669, 1.98], [10.511, 4.873, 4.786], [9.186, 8.592, 1.011], [11.943, 6.888, 0.269], [2.894, 3.058, 5.019], [11.43, 4.533, 8.733], [0.141, 4.733, 3.205], [9.461, 6.335, 12.108], [9.673, 11.83, 1.621], [5.955, 2.929, 3.065], [13.246, 1.899, 7.57], [13.452, 12.471, 8.603]], "Si": [[2.766, 8.083, 13.491], [5.308, 12.756, 1.557], [10.736, 5.227, 13.437], [10.405, 11.492, 3.58], [0.008, 4.15, 11.003], [1.021, 11.363, 9.67], [6.012, 10.496, 1.22], [9.032, 3.506, 5.467], [4.866, 2.762, 8.921], [1.376, 9.693, 11.772], [2.654, 12.051, 6.706], [4.407, 6.369, 1.585], [9.316, 10.425, 5.955], [13.053, 5.848, 8.413], [2.58, 2.409, 10.365], [7.882, 2.596, 0.183], [4.695, 8.573, 0.789], [9.365, 4.182, 1.181], [12.008, 13.436, 0.161], [6.411, 5.628, 0.593], [8.16, 10.132, 8.441], [11.152, 2.133, 11.076], [12.712, 2.281, 0.451], [10.533, 3.474, 3.129], [0.654, 0.382, 8.285], [10.342, 7.938, 13.237], [4.424, 10.935, 4.006], [6.357, 1.431, 1.57], [7.088, 3.266, 7.394], [12.178, 3.662, 12.528], [10.779, 0.091, 12.115], [0.261, 7.287, 6.414], [1.726, 9.247, 5.206], [12.801, 3.071, 2.639], [1.387, 3.026, 3.526], [3.977, 3.593, 3.256], [7.626, 9.363, 13.747], [8.356, 12.197, 10.79], [8.565, 9.981, 11.616], [12.647, 2.865, 9.409], [11.863, 11.262, 1.159], [8.702, 1.168, 12.348]]}}, "run_times": ["melt and quench on a learned NEP in LAMMPS, and an anneal on PET-MAD-S 1.6, 6 runs (100 atoms): 1,188 to 1,248 s each on 4 vCPUs (AMD EPYC).", "r²SCAN+rVV10 relaxation in VASP, 6 runs (100 atoms): 406 to 1,847 s each on 16 vCPUs (AMD EPYC, Intel Xeon).", "r²SCAN response to a field in VASP, 4 runs (100 atoms): 776 to 1,971 s each on 16 vCPUs (AMD EPYC, Intel Xeon).", "r²SCAN+rVV10 force constants in VASP, 4 runs (100 atoms): 605 to 999 s each on 16 vCPUs (AMD EPYC).", "r²SCAN+rVV10 elastic constants in VASP, 5 runs (100 atoms): 831 to 1,583 s each on 16 vCPUs (AMD EPYC, Intel Xeon).", "HSE06 levels in VASP, 4 runs (100 atoms): 114 to 150 s each on 16 vCPUs (AMD EPYC, Intel Xeon).", "r²SCAN optical spectrum in VASP, 4 runs (100 atoms): 305 to 587 s each on 16 vCPUs (AMD EPYC, Intel Xeon).", "r²SCAN+rVV10 elastic constants in VASP, with no result: 1,158 s on 16 vCPUs (AMD EPYC)."]}